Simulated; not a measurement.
{"formula": "NdN", "space_group": "Fm-3m", "property": "relaxed structure and ground state", "method": {"name": "PBE0", "program": "our DFT code", "in_general": "The crystal is relaxed with density functional theory in our DFT code, a plane-wave PAW code, using PBE0, a hybrid functional with a quarter of exact exchange, with spin. DFT starts from a learned potential's guess (PET-MAD or PET-OMat) where that lies near the starting structure, and from the starting structure too where the guess goes far. A few collinear magnetic orders are tried wherever a moment survives, and the relaxation keeps the starting symmetry unless such an order lowers it. All this is at 0 K, for perfectly ordered crystals, without zero-point energy, spin–orbit coupling, a Hubbard U or long-range dispersion forces. Here r²SCAN relaxes each crystal first and searches its magnetic orders. PBE0 then relaxes it again on a coarser k-mesh, and its energy is corrected to the usual mesh by the change that r²SCAN shows between the two. In HSE06, where we tested it, that leaves an error of about 2 meV per atom in an insulator, and up to 20 in a metal. Where both functionals give a crystal no moments and a gap of over 0.15 eV, and r²SCAN shows that the coarser mesh displaces its structure, that is corrected in the same way.", "caveats": ["PBE0 is meant for wide gaps. In our tests, those that it put under 5 eV were 0.5 eV too wide on average, though ZnO's and AgCl's were a little too narrow.", "Holding 4f in the core can leave false steps in formation energy against La and Lu, which keep it in the valence. We haven't measured them in PBE0. A frozen 4f shell overstates the lanthanides' contraction. In our r²SCAN tests against measured cells, insulators' volumes were typically 2% too large with Pr or Nd and 1 to 2% too small with Dy to Tm, against 0.5% too large with Y, La or Lu.", "Our PAW files hold the 4f electrons of Nd in the core, as those of a trivalent ion, so its 4f moments and levels are left out unless a method treats that shell by name."]}, "notes": ["Nd is calculated as trivalent, with its 4f electrons held in the core, so their moment and levels are left out. Its PAW file is pslibrary's, regenerated by Quantum ESPRESSO 7.5's atomic code with an added f projector that was set by agreement with VASP.", "Holding 4f in the core can leave false steps in formation energy against La and Lu, which keep it in the valence. We haven't measured them in PBE0. A frozen 4f shell overstates the lanthanides' contraction. In our r²SCAN tests against measured cells, insulators' volumes were typically 2% too large with Pr or Nd and 1 to 2% too small with Dy to Tm, against 0.5% too large with Y, La or Lu."], "values": {"volume_Å3_per_atom": 17.04, "density_g_per_cm3": 7.71, "formation_energy_eV_per_atom": -1.465, "band_gap_eV": 1.18, "least_direct_gap_eV": 1.3, "magnetic_order_without_4f_moments": "none"}, "structure": {"cell": {"a": 5.146}, "sites": [["Nd", "4a", 0, 0, 0], ["N", "4b", 0.5, 0.5, 0.5]], "relaxed_in": "PBE0", "starting_structure": "a measured one from the Crystallography Open Database", "before_relaxation": {"space_group": "Fm-3m", "cell": {"a": 5.132}, "sites": [["Nd", "4a", 0, 0, 0], ["N", "4b", 0.5, 0.5, 0.5]]}}, "measured": ["Measured at an unlisted temperature: a = 5.132 Å (Monatshefte für Chemie 111, 945, 1980; COD 1537963). The relaxed volume is 0.8% larger."], "notes_on_the_results": {"notes": ["Relaxed NdN: space group Fm-3m, 2 atoms in the primitive cell, 17.04 Å³ per atom, 7.71 g/cm³", "Neighbours: Nd has 6 N at 2.57 Å and 12 Nd at 3.64 Å [NdN₆ octahedron]. N has 6 Nd at 2.57 Å.", "Formation energy: −1.465 eV per atom, from double hcp Nd (space group P6_3/mmc) and N₂ molecules.", "Magnetism: no moments. Nd's 4f moment is left out, since its 4f electrons are held in the core.", "r²SCAN had relaxed the crystal to 17.14 Å³ per atom.", "Band gap (PBE0): 1.18 eV, indirect, from Γ to X. The least direct gap is 1.30 eV, at X. On this structure r²SCAN's gap is 0.11 eV, and its least direct gap is 0.20 eV. PBE0 is meant for wide gaps. In our tests, those that it put under 5 eV were 0.5 eV too wide on average, though ZnO's and AgCl's were a little too narrow."]}, "run_times": {"this_calculation": ["Our DFT code, r²SCAN single point, 7 runs (2 atoms): from 3 s (10×10×10 k-mesh) to 8 s (7×7×7 k-mesh, spin-polarised, light settings) on 4 vCPUs, summing to 37 s.", "Our DFT code, r²SCAN relaxation (2 atoms, 8×8×8 k-mesh, 5 steps): 7 s on 4 vCPUs (Intel Xeon).", "Our DFT code, PBE0 relaxation (2 atoms, 6×6×6 k-mesh, 4 steps): 19 s on 16 vCPUs (AMD EPYC).", "Our DFT code, r²SCAN single point with band energies, 3 runs (2 atoms, 9×9×9 k-mesh): from 3 s (bands at 3 k-points) to 4 s (bands at 13 k-points) on 4 vCPUs (AMD EPYC), summing to 11 s.", "Our DFT code, PBE0 single point (2 atoms, 432 k-points): 5 s on 16 vCPUs (AMD EPYC).", "Our DFT code, PBE0 single point with band energies (2 atoms, 432 k-points, bands at 1 k-point): 14 s on 16 vCPUs (Intel Xeon).", "Together these used 14 vCPU-minutes."]}}